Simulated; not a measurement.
{"formula": "NaLaUS4", "space_group": "Imma", "property": "Bader charges", "method": {"name": "r²SCAN+rVV10, with Bader's analysis of the density", "program": "our DFT code", "known_error": "In our tests on over 100 crystals, our DFT code's and VASP's mean charges of an element differed by 0.01 e in the median, and by about 0.3 e at most, in perchlorates, where our DFT code's match a calculation with all the electrons."}, "notes": ["A Bader charge is not an oxidation state: in a salt it's usually smaller, and in an alloy it also counts how the atoms share the space.", "Our own script averages the atoms' charges, and gives any maximum of the density on a bond between two like atoms of a non-metal or metalloid to those atoms.", "The values leave out spin–orbit coupling.", "The remaining notes are on the crystal's structure and ground state.", "A partly filled 5f shell has several states in r²SCAN, and a calculation can end in one that is up to 0.1 eV per atom above the lowest, with another gap and another ranking of the magnetic orders.", "The ground state's moments on uranium are the spins alone, without the orbital moments that spin–orbit coupling brings. The real moments on uranium, and their order, may be quite different, or they may vanish.", "r²SCAN puts the filled 5f levels of uranium too high and the empty ones too low, so the real gap may be much wider than r²SCAN's.", "r²SCAN+rVV10 can choose the wrong magnetic order, or give one to a crystal that really has none."], "caution": "The crystal's structure or ground state is in some doubt; see the notes after the results.", "structure": {"cell": {"a": 8.196, "b": 8.403, "c": 11.815}, "sites": [["Na", "4e", 0, 0.25, 0.6229], ["La", "4a", 0, 0, 0], ["U", "4c", 0.25, 0.25, 0.25], ["S", "8h", 0, 0.0339, 0.2441], ["S", "8i", 0.2365, 0.25, 0.0224]], "relaxed_in": "r²SCAN+rVV10", "starting_structure": "a calculated one from the Alexandria database"}, "values": {"mean_charges_e": {"Na": 0.87, "La": 1.93, "U": 2.14, "S": -1.23}, "mean_basin_volumes_Å3": {"Na": 11.0, "La": 21.5, "U": 19.9, "S": 36.8}}, "ground_state": {"method": "r²SCAN+rVV10", "program": "our DFT code", "energy_above_hull_meV_per_atom": 127, "magnetic_order": "ferromagnetic", "kind_of_order_is_decided_in_this_method": false}, "notes_on_the_results": {"notes": ["The remaining notes are on the crystal's structure and ground state.", "The magnetic order is undecided, since the lowest states are too close to rank with confidence.", "The gap depends on the order: in r²SCAN+rVV10 and on the same k-points, another state, with opposed spins and no net moment, has a gap of 0.28 eV."]}, "run_times": {"this_property": ["Our DFT code, r²SCAN+rVV10 single point with Bader charges (14 atoms, 6×6×6 k-mesh, spin-polarised): 79 s on 16 vCPUs (Intel Xeon)."]}}